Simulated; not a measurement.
{"formula": "Ti4MoRu3", "space_group": "P4/mmm", "property": "Mössbauer parameters", "of": {"nucleus": "99Ru"}, "method": {"name": "r²SCAN", "program": "dft", "known_error": "In our tests its isomer shifts missed 11 measured ones by 0.06 mm/s on average, of a range of 1.9."}, "notes": ["The parameters are for atoms at rest. Velocities are for the γ ray of 89.4 keV. The coupling is eQVzz, for the excited level's tabulated quadrupole moment Q of +231 mb (Stone, IAEA, INDC(NDS)-0833, 2021). A site's number counts its element's sites in the structure's order.", "The isomer shift is against Ru metal, from the density at the nucleus by a straight line that is fitted to the measured shifts of 11 sites. Four of those are complex ions, which we calculated in salts of our own choice. We haven't compared this nucleus's calculated couplings with measured ones."], "structure": {"cell": {"a": 3.076, "c": 12.458}, "sites": [["Ti", "2g", 0, 0, 0.1295], ["Ti", "2g", 0, 0, 0.3763], ["Mo", "1c", 0.5, 0.5, 0], ["Ru", "1d", 0.5, 0.5, 0.5], ["Ru", "2h", 0.5, 0.5, 0.255]], "relaxed_in": "r²SCAN", "starting_structure": "a calculated one from the Alexandria database"}, "values": {"sites": {"Ru1": {"isomer_shift_mm_per_s": 0.03, "quadrupole_coupling_mm_per_s": -0.07, "Vzz_1e21_V_per_m2": -0.85, "asymmetry": 0, "Vzz_axis": "along c"}, "Ru2": {"isomer_shift_mm_per_s": 0.03, "quadrupole_coupling_mm_per_s": -0.14, "Vzz_1e21_V_per_m2": -1.85, "asymmetry": 0, "Vzz_axis": "along c"}}, "mean_isomer_shift_mm_per_s": 0.03}, "ground_state": {"method": "r²SCAN", "program": "dft", "energy_above_hull_meV_per_atom": 32, "magnetic_order": "none"}, "notes_on_the_results": {"notes": ["By Löwdin's projections, Ru1's d orbitals hold 7.43 electrons, and dxy + dx²−y² − (dxz + dyz)/2 − dz² is −0.01, with z along the axis of Vzz; Ru2's d orbitals hold 7.43 electrons, and dxy + dx²−y² − (dxz + dyz)/2 − dz² is −0.01, with z along the axis of Vzz. These counts move charge from anions to cations, so they compare only between sites with like neighbours, and to about 0.03 electron. A positive imbalance makes Vzz more positive, but uneven p orbitals, which aren't counted, often outweigh it."]}, "run_times": {"this_property": ["r²SCAN single point with electric field gradients (8 atoms, 3,528 k-points): 13 s on 16 vCPUs (AMD EPYC).", "r²SCAN single point with electric field gradients (8 atoms, 1,734 k-points): 27 s on 4 vCPUs (AMD EPYC).", "r²SCAN single point (8 atoms, 768 k-points): 21 s on 4 vCPUs (AMD EPYC).", "Together these used 6.7 vCPU-minutes."]}}